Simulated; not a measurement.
{"formula": "BiUS4", "space_group": "P2/m", "property": "band gap", "method": {"name": "HSE06, without phonons or spin–orbit coupling", "program": "dft", "known_error": "We have no test on such magnets, and in our tests on four magnetic dioxides of actinides HSE06 missed the measured gap by 0.3 eV on average."}, "notes": ["Whether the gap is direct is judged in the zone of the magnetic cell, which is twice as large as the crystal's primitive cell and folds its bands.", "Spin–orbit coupling, which is left out, may narrow this gap.", "In our tests on 266 insulators with bismuth, it took 0.45 eV off the gap in the median, and up to 1.7.", "HSE06 with spin–orbit coupling isn't set up here for magnets.", "The remaining notes are on the crystal's structure and ground state.", "A partly filled 5f shell has several states in r²SCAN, and a calculation can end in one that is up to 0.1 eV per atom above the lowest, with another gap and another ranking of the magnetic orders.", "The ground state's moments on uranium are the spins alone, without the orbital moments that spin–orbit coupling brings. The real moments on uranium, and their order, may be quite different, or they may vanish.", "r²SCAN puts the filled 5f levels of uranium too high and the empty ones too low, so the real gap may be much wider than r²SCAN's.", "The ground state's two gaps alone don't show whether spin–orbit coupling has inverted the bands.", "r²SCAN+rVV10 can choose the wrong magnetic order, or give one to a crystal that really has none."], "values": {"band_gap_eV": 2.07, "gap_type": "indirect", "least_direct_gap_eV": 2.2, "band_gap_with_spin_orbit_eV": null}, "structure": {"cell": {"a": 5.805, "b": 4.027, "c": 6.912, "beta": 90.41}, "sites": [["Bi", "1a", 0, 0, 0], ["U", "1f", 0, 0.5, 0.5], ["S", "2m", 0.2416, 0, 0.3535], ["S", "2n", 0.2495, 0.5, 0.8109]], "relaxed_in": "r²SCAN+rVV10", "starting_structure": "a calculated one from the Open Quantum Materials Database"}, "ground_state": {"method": "r²SCAN+rVV10", "program": "dft", "energy_above_hull_meV_per_atom": 58, "band_gap_eV": 1.11, "band_gap_with_spin_orbit_eV": 0.86, "magnetic_order": "antiferromagnetic"}, "run_times": {"this_property": ["HSE06 single point with band energies, 2 runs (12 atoms, 36 k-points, bands at 4 k-points, spin-polarised): 3.3 to 6.5 min each on 16 vCPUs.", "PBEsol+U single point, 2 runs (12 atoms, 9 k-points, spin-polarised): 6 to 13 s each on 4 vCPUs.", "PBEsol+U search for the lowest filling of the orbitals (12 atoms, 9 k-points, spin-polarised, light settings): 10 s on 4 vCPUs (Intel Xeon).", "Together these used 2.7 vCPU-hours."]}}